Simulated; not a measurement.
{"formula": "MnSe", "space_group": "Fm-3m", "property": "relaxed structure and formation energy", "method": {"name": "r²SCAN", "program": "dft", "known_error": "On compounds other than oxides and halides in our tests, it missed measured formation enthalpies by 0.06 eV per atom and volumes by 1.6% on average. Its competing phases and elements may have used any of our builds. Put on one zero, their energies agreed within 0.13 meV per atom in nine of ten, but about one magnetic run in fifty ended in another state."}, "notes": ["A learned potential took the relaxation's first steps, and DFT finished it. No distortion of lower symmetry was looked for, except any that an order of spins or orbitals brings, so the crystal may be unstable against one.", "The hull is built from a list of measured and predicted phases of these elements, in the same method. Most of those were relaxed by a learned potential and then loosely by DFT, which in a few left the potential's cell as it was.", "In our tests the cohesive energies of 22 transition metals missed by 0.4 eV per atom on average, and a compound carries its elements' errors in proportion.", "A real form can lie above another if it is made at high pressure or temperature. DFT can also misrank two forms, as r²SCAN puts rutile above anatase, and hcp Co above bcc.", "The competing phase MnSe in space group F-43m has its ions in tetrahedra, and isn't the usual form, which is rock salt.", "Its gap is called direct or indirect in the zone of the magnetic cell, which is twice as large as the crystal's primitive cell and folds its bands.", "r²SCAN can choose the wrong magnetic order, or give one to a crystal that really has none."], "caution": "Some of these results are doubtful; see the notes after them.", "structure": {"cell": {"a": 5.423}, "sites": [["Mn", "4a", 0, 0, 0], ["Se", "4b", 0.5, 0.5, 0.5]], "relaxed_in": "r²SCAN", "before_relaxation": {"source": "a measured one from the Crystallography Open Database", "space_group": "Fm-3m", "cell": {"a": 5.488}, "sites": [["Mn", "4a", 0, 0, 0], ["Se", "4b", 0.5, 0.5, 0.5]]}}, "values": {"formation_energy_eV_per_atom": -0.9, "energy_above_hull_meV_per_atom": 40, "cohesive_energy_eV_per_atom": 3.78, "band_gap_eV": 1.51, "gap_is_direct": false, "least_direct_gap_eV": 2.02, "density_g_per_cm3": 5.58, "volume_Å3_per_atom": 19.93, "magnetic_order": "antiferromagnetic", "kind_of_order_is_decided_in_this_method": true, "net_moment_μB_per_formula_unit": 0.0, "dimensions_of_bonding": 3, "is_polar": false, "nearest_neighbours_Å": {"Mn–Se": 2.71}, "neighbours": {"Mn": "6 Se at 2.71 Å [MnSe₆ octahedron]", "Se": "6 Mn at 2.71 Å"}, "shortest_distances_of_other_pairs_Å": {"Mn–Mn": 3.83}, "lowest_mixture_of_other_formulas": [{"formula": "Mn5Se4", "space_group": "I4/m", "share_of_atoms": 0.562, "formation_energy_eV_per_atom": -0.689, "structure_is_by_analogy": true}, {"formula": "Mn3Se4", "space_group": "Fd-3m", "share_of_atoms": 0.438, "formation_energy_eV_per_atom": -0.798, "structure_is_by_analogy": true}], "energy_above_that_mixture_meV_per_atom": -164}, "measured": ["Measured at an unlisted temperature: a = 5.488 Å (Physica Status Solidi, Sectio A: Applied Research 141, 53, 1994; COD 1541251). The relaxed volume is 3.5% smaller.", "The measured enthalpy of formation is −0.811 ± 0.054 eV per atom, at 298 K, by Knudsen effusion, taken here to be of the form with space group Fm-3m (Wiedemeier and Goyette, The Journal of Chemical Physics, 1968).", "The measured optical gap is 2.5 eV, at an unstated temperature, by optical measurements, on a film, taken here to be of the form with space group Fm-3m (Siol et al., Science Advances, 2018).", "The measured magnetic order is antiferromagnetic, in a type-II pattern, at low temperature (quoted by Rojas Solorzano and Igram, arXiv:2611.08986, 2026).", "The measured Néel temperature is about 130 K, in a sample partly turned to the NiAs type, by neutron diffraction (quoted by Ingle et al., arXiv:1410.6562, 2014).", "The measured pressure of the first change of structure is 12.2 GPa, to a hexagonal phase, in part, at room temperature, by x-ray diffraction, on a polycrystal (Hung et al., arXiv:2011.01510, 2020).", "The measured heat capacity is 25.5 J/(K·mol of atoms), at 298 K (quoted by the CRC Handbook of Chemistry and Physics, 2000).", "The measured standard entropy is 45.4 J/(K·mol of atoms), at 298 K (quoted by the CRC Handbook of Chemistry and Physics, 2000).", "A measured enthalpy of formation is usually for about 298 K, and from the elements in their standard states. It includes zero-point motion and the heat that the compound and its elements take up from 0 K, which a calculated formation energy leaves out.", "A real order can be non-collinear, or repeat over a longer distance than any of the few arrangements that are calculated.", "Measured: band gap 2.5 eV (NaCl type).", "Measured on MnSe (F-43m): band gap 3.4 eV (film).", "Measured: cohesive energy 697.9 kJ/mol, or 3.617 eV per atom (α, 0 K, mass spectrometry).", "Measured: cohesive energy 680 kJ/mol (heats of formation).", "Measured: density 5.45 g/cm³.", "Measured: density 5.55 g/cm³ (288 K).", "Measured: density 5.59 g/cm³.", "Measured: formation enthalpy -37 kcal/mol (298 K).", "Measured: formation enthalpy -156 kJ/mol (give or take 0.054, at 298 K, by Knudsen effusion).", "Measured: formation enthalpy -177.9 kJ/mol (α, 298 K).", "Measured: volume 20.66 Å³/atom (diffraction)."], "notes_on_the_results": {"notes": ["Through its 6 Se, Mn shares edges with 12 Mn, and corners with 6 Mn (Mn–Se–Mn 180°).", "The formation energy is relative to antiferromagnetic δ-Mn (lower in r²SCAN than its usual form) and trigonal Se.", "The crystal lies 40 meV per atom above another structure of this formula, a measured one (COD 1010117) in space group F-43m. That structure has a formation energy of −0.940 eV per atom and 24.9 Å³ per atom, and is listed with 2 atoms in its primitive cell. On its own mesh of k-points, that structure's gap is 2.2 eV in r²SCAN (a full calculation may find another magnetic order, and a gap that differs by about 1 eV).", "The relaxed crystal is itself among the listed phases, one from the Materials Project, and the Materials Project or the COD lists a sample in its space group.", "Without a U, the gap in r²SCAN of a compound with moments on an open d shell can be several times too narrow."]}, "run_times": {"relaxation_and_ground_state": ["r²SCAN single point, 8 runs (spin-polarised): from 4 s (2 atoms, 6×6×6 k-mesh) to 12 s (8 atoms, 432 k-points, light settings) on 4 vCPUs, summing to 68 s.", "r²SCAN relaxation, 3 runs (spin-polarised): from 8 s (4 atoms, 108 k-points, 5 steps) to 22 s (2 atoms, 17×17×17 k-mesh, 4 steps) on 4 vCPUs, summing to 39 s.", "r²SCAN single point with band energies, 2 runs (4 atoms, 500 k-points, spin-polarised): 8 s (bands at 8 k-points) and 9 s (bands at 99 k-points) on 4 vCPUs (AMD EPYC).", "Together these used 8.3 vCPU-minutes."]}}